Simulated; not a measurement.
{"formula": "Rb2S5", "space_group": "P2_12_12_1", "property": "surface energy and band edges", "of": {"face": "(0 1 1)", "termination": "half a plane of S, with Rb2S2 at 1.03 Å beneath it as cut"}, "method": {"name": "r²SCAN+rVV10 on a slab, with HSE06 for the band edges that are marked so", "program": "dft", "known_error": "In our tests on ten faces, ionisation energies were on average 0.4 eV off in HSE06 and 0.8 in r²SCAN, and up to 1.1 and 1.7 too low (MgO), and seven faces' affinities 0.3 and 0.4 eV off on average, and up to 0.9 and 1.2; the surface energy is untested."}, "notes": ["The band edges are the crystal's own, and leave out the face's states in the gap.", "The cut leaves half of one plane on each side, and a face that ends in a whole plane can have very different values.", "The cut breaks 18.0 Rb–S (3.40 to 3.80 Å) bonds per nm², for the two new faces together.", "The slab is bare and stoichiometric. A learned potential (PET-OMat) chose its cut and starting positions, from which r²SCAN+rVV10 relaxed it, with its middle held. A reconstruction may have been missed.", "The remaining notes are on the crystal's structure and ground state.", "The gap in r²SCAN+rVV10 is typically 20 to 30% too narrow, by our tests."], "caution": "The crystal's structure or ground state is in some doubt; see the notes after the results.", "structure": {"cell": {"a": 6.55, "b": 6.832, "c": 17.377}, "sites": [["Rb", "4a", 0.0782, 0.2528, 0.1609], ["Rb", "4a", 0.1113, 0.419, 0.5151], ["S", "4a", 0.0499, 0.7564, 0.1574], ["S", "4a", 0.0584, 0.6123, 0.8043], ["S", "4a", 0.071, 0.3705, 0.8771], ["S", "4a", 0.0883, 0.9211, 0.5233], ["S", "4a", 0.2499, 0.8287, 0.8487]], "relaxed_in": "r²SCAN+rVV10", "starting_structure": "a calculated one from the Materials Project", "slab": {"atoms": 84, "thickness_A": 19.1, "surface_cell": {"a": 6.55, "b": 18.67, "gamma": 90.0}}}, "values": {"surface_energy_J_per_m2": 0.26, "ionisation_energy_eV": 4.5, "electron_affinity_eV": 2.54, "ionisation_energy_hse06_eV": 4.93, "electron_affinity_hse06_eV": 2.2, "gap_at_face_eV": 1.81, "filled_surface_states_above_valence_top_eV": 0.15, "tensile_surface_stress_averaged_over_directions_N_per_m": 0.1, "outer_atoms_move_out_from_slab_middle_A": {"S": -0.02}}, "ground_state": {"method": "r²SCAN+rVV10", "program": "dft", "energy_above_hull_meV_per_atom": 0, "magnetic_order": "none"}, "notes_on_the_results": {"notes": ["Another cut of this face gives 0.33 J/m².", "The remaining notes are on the crystal's structure and ground state.", "The crystal's relaxation moved far from the starting structure.", "Learned potentials relaxed some other structures of this formula and put them higher, and DFT didn't calculate them, so one may still be lower."]}, "run_times": {"this_property": ["The learned potential PET-OMat, first guess at the structure, which DFT may not use (28 atoms): 14 s on 4 vCPUs (Intel Xeon).", "The learned potential PET-OMat, screening and relaxations of candidate slabs, 3 runs (at most 128 atoms): from 2.1 min (1 face) to 10 min (13 faces) on 16 vCPUs, summing to 15 min.", "r²SCAN+rVV10 relaxation in a fixed cell, 12 runs (cell with vacuum): from 16 s (28 atoms, 9 k-points, 6 steps) to 2.0 min (84 atoms, 8 k-points, 8 steps) on 16 vCPUs, summing to 11 min.", "r²SCAN+rVV10 single point, 19 runs: from 9 s (28 atoms, 32 k-points) to 76 s (84 atoms, 8 k-points, cell with vacuum) on 16 vCPUs, summing to 10 min.", "r²SCAN+rVV10 single point, 2 runs (28 atoms, 4 k-points, cell with vacuum): 17 s each on 4 vCPUs (AMD EPYC).", "r²SCAN+rVV10 single point with band energies, 6 runs (cell with vacuum): from 47 s (56 atoms, 12 k-points, bands at 16 k-points) to 2.2 min (84 atoms, 8 k-points, bands at 14 k-points) on 16 vCPUs, summing to 9.4 min.", "r²SCAN+rVV10 single point with band energies, 2 runs (28 atoms, bands at 1 k-point): 19 s (12 k-points) and 24 s (18 k-points) on 4 vCPUs (AMD EPYC).", "HSE06 single point with band energies (28 atoms, 18 k-points, bands at 4 k-points): 33 s on 32 vCPUs (AMD EPYC).", "HSE06 single point, 5 runs (cell with vacuum): from 19 s (28 atoms, 4 k-points) to 2.1 min (56 atoms, 3 k-points) on 16 vCPUs (AMD EPYC), summing to 5.2 min.", "Together these used 14 vCPU-hours.", "These runs were for 6 cuts of its faces together."]}}